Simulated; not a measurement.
{"formula": "SrCrF4", "space_group": "I4/mcm", "property": "infrared spectrum", "method": {"name": "r²SCAN+U (U = 1 eV on Cr), from the harmonic vibrations at Γ and the Born charges, with those charges from Berry phases, and with the electronic permittivity in HSE06", "program": "dft", "known_error": "In our tests of r²SCAN on 200 measured infrared and Raman lines of 41 crystals, half of the frequencies were within 1.6% and nine in ten within 7%, soft ones worst, but no intensity was compared with a measurement; none of those tests was on a magnet."}, "notes": ["In our tests HSE06's electronic permittivity was 5% below the measured one in MnO, and 7 to 25% below PBEsol+U's in four oxides.", "By symmetry, the optical modes are 2A1g + B1g + 2B2g + 4Eg, seen in Raman spectra alone; 3A2u + 5Eu, seen in infrared spectra alone; and A1u + 2A2g + 3B1u + B2u, seen in neither.", "Only a few kinds of bond are examined in naming a mode's motion, so it may also stretch others.", "The lines are at their harmonic, transverse frequencies. Stability away from Γ wasn't calculated. Intensities are areas, averaged over directions and for a mole of the formula as it's written. A relative one has the largest as 100, and is null where symmetry forbids the line. Brackets give the direction of the field that is absorbed. Only the main shares of the kinetic energy are given.", "The remaining notes are on the crystal's structure and ground state.", "In our tests on five chlorides and bromides, the gap in r²SCAN with a U was up to 1.5 eV too narrow. We have tested no fluoride, whose gap may be several eV too narrow.", "r²SCAN+U can choose the wrong magnetic order, or give one to a crystal that really has none.", "With a U, an order of the d orbitals can distort a crystal far more than it really does."], "caution": "Some of these results are doubtful; see the notes after them.", "structure": {"cell": {"a": 5.688, "c": 10.878}, "sites": [["Sr", "4a", 0, 0, 0.25], ["Cr", "4d", 0, 0.5, 0.5], ["F", "16l", 0.176, 0.676, 0.126]], "relaxed_in": "r²SCAN+U (U = 1 eV on Cr)", "starting_structure": "a calculated one from the Materials Project"}, "values": {"infrared_active_lines": 8, "strongest_line_cm-1": 467, "its_intensity_km_per_mol": 363, "total_intensity_km_per_mol": 1339, "highest_polar_longitudinal_frequency_cm-1": 570, "lines": [{"frequency_cm-1": 86, "symmetry": "Eg", "relative_intensity": null, "raman_active": true, "kinetic_energy": "F 96%", "motion": "turns CrF₄ groups"}, {"frequency_cm-1": 108, "symmetry": "Eu (⊥ c)", "relative_intensity": 26, "raman_active": false, "kinetic_energy": "Cr 63%, F 37%", "motion": "shifts CrF₄ groups"}, {"frequency_cm-1": 112, "symmetry": "B1u", "relative_intensity": null, "raman_active": false, "kinetic_energy": "F 60%, Cr 40%", "motion": "shifts CrF₄ groups"}, {"frequency_cm-1": 116, "symmetry": "A2g", "relative_intensity": null, "raman_active": false, "kinetic_energy": "Sr 91%"}, {"frequency_cm-1": 152, "symmetry": "Eu (⊥ c)", "relative_intensity": 17, "raman_active": false, "kinetic_energy": "Sr 48%, Cr 37%"}, {"frequency_cm-1": 167, "symmetry": "A2u (∥ c)", "relative_intensity": 22, "raman_active": false, "kinetic_energy": "F 86%", "motion": "bends CrF₄ groups"}, {"frequency_cm-1": 180, "symmetry": "Eg", "relative_intensity": null, "raman_active": true, "kinetic_energy": "Sr 95%"}, {"frequency_cm-1": 200, "symmetry": "B1g", "relative_intensity": null, "raman_active": true, "kinetic_energy": "F 100%", "motion": "turns CrF₄ groups"}, {"frequency_cm-1": 214, "symmetry": "B2u", "relative_intensity": null, "raman_active": false, "kinetic_energy": "F 100%", "motion": "bends CrF₄ groups"}, {"frequency_cm-1": 215, "symmetry": "A2u (∥ c)", "relative_intensity": 18, "raman_active": false, "kinetic_energy": "Sr 49%, Cr 26%, F 26%"}, {"frequency_cm-1": 216, "symmetry": "A1g", "relative_intensity": null, "raman_active": true, "kinetic_energy": "F 100%", "motion": "bends CrF₄ groups"}, {"frequency_cm-1": 220, "symmetry": "B2g", "relative_intensity": null, "raman_active": true, "kinetic_energy": "F 100%", "motion": "bends CrF₄ groups"}, {"frequency_cm-1": 233, "symmetry": "Eu (⊥ c)", "relative_intensity": 21, "raman_active": false, "kinetic_energy": "F 72%, Cr 28%", "motion": "bends CrF₄ groups"}, {"frequency_cm-1": 235, "symmetry": "Eg", "relative_intensity": null, "raman_active": true, "kinetic_energy": "F 99%", "motion": "turns CrF₄ groups"}, {"frequency_cm-1": 256, "symmetry": "B1u", "relative_intensity": null, "raman_active": false, "kinetic_energy": "F 79%, Cr 21%", "motion": "bends CrF₄ groups"}, {"frequency_cm-1": 267, "symmetry": "A2g", "relative_intensity": null, "raman_active": false, "kinetic_energy": "F 91%", "motion": "turns CrF₄ groups"}, {"frequency_cm-1": 282, "symmetry": "Eu (⊥ c)", "relative_intensity": 76, "raman_active": false, "kinetic_energy": "F 83%", "motion": "bends CrF₄ groups"}, {"frequency_cm-1": 317, "symmetry": "A1u", "relative_intensity": null, "raman_active": false, "kinetic_energy": "F 100%", "motion": "bends CrF₄ groups"}, {"frequency_cm-1": 404, "symmetry": "Eg", "relative_intensity": null, "raman_active": true, "kinetic_energy": "F 100%", "motion": "stretches Cr–F antisymmetrically"}, {"frequency_cm-1": 460, "symmetry": "B1u", "relative_intensity": null, "raman_active": false, "kinetic_energy": "F 61%, Cr 39%", "motion": "stretches Cr–F antisymmetrically"}, {"frequency_cm-1": 467, "symmetry": "A2u (∥ c)", "relative_intensity": 100, "raman_active": false, "kinetic_energy": "F 53%, Cr 47%", "motion": "stretches Cr–F antisymmetrically"}, {"frequency_cm-1": 468, "symmetry": "Eu (⊥ c)", "relative_intensity": 89, "raman_active": false, "kinetic_energy": "F 58%, Cr 42%", "motion": "stretches Cr–F antisymmetrically"}, {"frequency_cm-1": 472, "symmetry": "A1g", "relative_intensity": null, "raman_active": true, "kinetic_energy": "F 100%", "motion": "stretches Cr–F symmetrically"}, {"frequency_cm-1": 475, "symmetry": "B2g", "relative_intensity": null, "raman_active": true, "kinetic_energy": "F 100%", "motion": "stretches Cr–F symmetrically"}]}, "ground_state": {"method": "r²SCAN+U", "program": "dft", "energy_above_hull_meV_per_atom": 0, "magnetic_order": "ferromagnetic", "kind_of_order_is_decided_in_this_method": false}, "notes_on_the_results": {"notes": ["The second strongest line, at 468 cm⁻¹, is 89% as strong as the strongest, so a small error could make them change places.", "The Born charges, as means over directions and each element's atoms, are 2.48 for Sr, 2.11 for Cr and −1.15 for F. A line's dipole needn't follow from the mean Born charges, since their principal values run from 1.43 to 2.46 for Cr and from −1.58 to −0.85 for F.", "The remaining notes are on the crystal's structure and ground state.", "The crystal's relaxation moved far from the starting structure.", "Learned potentials relaxed some other structures of this formula and put them higher, and DFT didn't calculate them, so one may still be lower.", "The lowest calculated mixture of competing phases rests on the fitted energy of Cr, with which that metal's compounds are usually off by 0.1 eV for each of its atoms, and seldom by over 0.3. Alloys and other metal-rich compounds of Cr are left out in r²SCAN+U, and one of them might lower the mixture.", "The magnetic order is undecided, since the lowest states are too close to rank with confidence.", "The gap depends on the order: in r²SCAN+U and on the same k-points, another state, with opposed spins and no net moment, has a gap that is 0.18 eV wider."]}, "run_times": {"this_property": ["r²SCAN+U finite-difference Γ-point phonons with their ground state (12 atoms, 75 k-points, spin-polarised): 49 s on 16 vCPUs (Intel Xeon).", "r²SCAN+U single point with Berry-phase polarisation, 9 runs (12 atoms, 4×4×4 k-mesh, spin-polarised): 12 to 43 s each on 4 vCPUs (Intel Xeon), summing to 4.2 min.", "HSE06 single point (12 atoms, 16 k-points, spin-polarised): 24 s on 16 vCPUs (AMD EPYC).", "HSE06 DFPT permittivity and Born charges with their ground state (12 atoms, 16 k-points, further k-points of its own for the field's response, spin-polarised): 3.2 min on 16 vCPUs (Intel Xeon).", "Together these used 87 vCPU-minutes."]}}